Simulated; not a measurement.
{"formula": "Zr2Pt9Ge", "space_group": "P4/mmm", "property": "electric field gradients and quadrupole couplings", "method": {"name": "r²SCAN", "program": "dft", "known_error": "These runs use's own PAW data, which differ from the ground state's."}, "notes": ["The gradients are for atoms at rest. Vzz is the tensor's principal value of largest size. A coupling is the size of eQVzz/h, for the isotope's tabulated quadrupole moment Q (Stone, IAEA, INDC(NDS)-0833, 2021). A site's number counts its element's sites in the structure's order.", "Spin–orbit coupling is left out, which can move the gradients at and beside Pt. In our tests it moved some heavy elements' by next to nothing, and Bi's in Bi₂Se₃ by over half."], "caution": "Some of these results are doubtful; see the notes after them.", "structure": {"cell": {"a": 3.997, "c": 11.972}, "sites": [["Zr", "2g", 0, 0, 0.3311], ["Pt", "1c", 0.5, 0.5, 0], ["Pt", "2e", 0, 0.5, 0.5], ["Pt", "2h", 0.5, 0.5, 0.3315], ["Pt", "4i", 0, 0.5, 0.1646], ["Ge", "1a", 0, 0, 0]], "relaxed_in": "r²SCAN", "starting_structure": "a calculated one from the Alexandria database"}, "values": {"sites": {"Zr": {"Vzz_1e21_V_per_m2": 0.26, "asymmetry": 0.0, "isotope": "91Zr", "quadrupole_coupling_size_MHz": 1.12, "highest_NQR_line_MHz": 0.337}, "Pt1": {"Vzz_1e21_V_per_m2": -23.4, "asymmetry": 0.0, "Vzz_axis": "along c"}, "Pt2": {"Vzz_1e21_V_per_m2": -10.3, "asymmetry": 0.48, "Vzz_axis": "at right angles to c"}, "Pt3": {"Vzz_1e21_V_per_m2": -9.2, "asymmetry": 0.0, "Vzz_axis": "along c"}, "Pt4": {"Vzz_1e21_V_per_m2": -15.0, "asymmetry": 0.33, "Vzz_axis": "at right angles to c"}, "Ge": {"Vzz_1e21_V_per_m2": -0.04, "asymmetry": 0.0, "isotope": "73Ge", "quadrupole_coupling_size_MHz": 0.202, "highest_NQR_line_MHz": 0.034}}}, "ground_state": {"method": "r²SCAN", "program": "dft", "energy_above_hull_meV_per_atom": 56, "magnetic_order": "none"}, "notes_on_the_results": {"notes": ["By Löwdin's projections in the DFT code, Pt1's d orbitals hold 9.04 electrons, and dxy + dx²−y² − (dxz + dyz)/2 − dz² is −0.01, with z along the axis of Vzz; Pt2's d orbitals hold 8.98 electrons, and dxy + dx²−y² − (dxz + dyz)/2 − dz² is −0.01, with z along the axis of Vzz; Pt4's d orbitals hold 9.01 electrons, and dxy + dx²−y² − (dxz + dyz)/2 − dz² is −0.01, with z along the axis of Vzz. These counts move charge from anions to cations, so they compare only between sites with like neighbours, and to about 0.03 electron. A positive imbalance makes Vzz more positive, but uneven p orbitals, which aren't counted, often outweigh it.", "The gradient at Pt1, Pt2, Pt3 and Pt4 is what is left of large parts that cancel.", "At Zr and Ge, a coarser mesh of k-points may change the gradient by up to a quarter, or by 0.04 × 10²¹ V/m² where it is small.", "We haven't compared a gradient at Pt1, Pt2, Pt3 and Pt4 with measurement, so the known error doesn't cover it."]}, "run_times": {"this_property": ["r²SCAN single point with electric field gradients (12 atoms, 968 k-points): 42 s on 4 vCPUs (Intel Xeon).", "r²SCAN single point with electric field gradients on a coarser k-mesh as a check (12 atoms, 486 k-points): 27 s on 4 vCPUs (Intel Xeon).", "r²SCAN single point (12 atoms, 486 k-points): 21 s on 4 vCPUs (AMD EPYC).", "Together these used 6.0 vCPU-minutes."]}}